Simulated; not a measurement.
{"formula": "Eu2ZnO2BrCl", "space_group": "I4mm", "property": "magnetic ground state among collinear orders", "method": {"name": "r²SCAN", "program": "dft", "known_error": "On compounds whose moments are Eu's in our tests, it told rightly whether a magnet has a net moment or is an antiferromagnet in 40 of 65, gave a net moment to 25 of the 51 antiferromagnets, and gave moments to all 6 that have no magnetic order. Its competing phases and elements may have used any of our builds. Put on one zero, their energies agreed within 0.13 meV per atom in nine of ten, but about one magnetic run in fifty ended in another state."}, "notes": ["The moments are spins alone, and a site's is that within a sphere whose radius is about 0.4 of its atom's shortest bond.", "A label such as Eu1 counts that element's sites, in the structure's order.", "r²SCAN can make the volume of a compound of divalent Eu 5% too small.", "Going by its formulas, the lowest mixture of competing phases holds more trivalent Eu than the crystal does. r²SCAN binds that ion too weakly, and so puts the crystal too low against that mixture, by up to about 60 meV per atom.", "r²SCAN puts europium's filled 4f states too high, so the real gap may be much wider than r²SCAN's."], "caution": "Some of these results are doubtful; see the notes after them.", "values": {"magnetic_order": "ferromagnetic", "kind_of_order_is_decided_in_this_method": true, "net_moment_μB_per_formula_unit": 14.0, "magnetisation_T": 1.25, "site_moments_μB": {"Eu1": 6.79, "Eu2": 6.77, "O": -0.04}, "list_of_orders": [{"order": "parallel spins", "energy_meV_per_magnetic_atom": 0}, {"order": "spins opposed in none of the Eu1–Eu2 pairs at 3.25 Å, none of the Eu1–Eu1 pairs at 4.05 Å, none of the Eu1–Eu2 pairs at 5.19 Å, all at 5.52 Å and none of the Eu1–Eu1 pairs at 5.73 Å", "energy_meV_per_magnetic_atom": 1.5}, {"order": "spins opposed in none of the Eu1–Eu2 pairs at 3.25 Å, all of the Eu1–Eu1 pairs at 4.05 Å, all of the Eu1–Eu2 pairs at 5.19 Å, half at 5.52 Å and none of the Eu1–Eu1 pairs at 5.73 Å", "energy_meV_per_magnetic_atom": 1.7}]}, "structure": {"cell": {"a": 4.05, "c": 15.947}, "sites": [["Eu", "2a", 0, 0, 0], ["Eu", "2a", 0, 0, 0.204], ["Zn", "2a", 0, 0, 0.6016], ["O", "4b", 0, 0.5, 0.1037], ["Br", "2a", 0, 0, 0.7894], ["Cl", "2a", 0, 0, 0.4331]], "relaxed_in": "r²SCAN", "starting_structure": "a calculated one from the Open Quantum Materials Database"}, "ground_state": {"method": "r²SCAN", "program": "dft", "energy_above_hull_meV_per_atom": 104}, "notes_on_the_results": {"notes": ["By their coarse meshes of k-points, the list's energies can be several meV off.", "The pairs that O bridges at over 140° are Eu–O–Eu at 5.19 Å (179°).", "This is the lowest state found from ten collinear starts. The list's distances and energies, per Eu, are from rougher runs with fewer k-points, on the structure relaxed from parallel spins. With the full k-points, and relaxed only where that promised a gain, the best other state lies 1.4 meV per Eu higher. The list leaves out further states, from +2.0 up."]}}